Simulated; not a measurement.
{"material": "GaN with Mg on 4.17% of the cation sites and Ge on 4.17% of the cation sites, stress-free", "series": ["GaN with 2 Mg on cation sites and 2 X on cation sites, in a cell of 48 formula units, stress-free: the element X changes", "GaN with 2 X on cation sites and 2 Ge on cation sites, in a cell of 48 formula units, stress-free: the element X changes", "GaN with n Mg on cation sites and n Ge on cation sites, in a cell of 48 formula units, stress-free: the number n changes"], "method": "Plane-wave PAW DFT in our DFT code, with static nuclei, in a neutral periodic cell of 48 formula units, Ga44Mg2Ge2N48. Structures were searched with the learned potential PET-MAD, which also proposed the steps, and relaxed on r²SCAN+rVV10's forces at the k-point (¼, ¼, ¼). Values in r²SCAN, PBEsol and LDA are each relaxed again in that functional, on its own lattice, and HSE06's are single points on the r²SCAN+rVV10 structures. Energies, gaps and charges are taken on four k-points that include Γ, after a search for lower electronic states, which also tries spin in the main method, and in the others if the gap is narrow. A gap is between the last filled and the first empty level there, a defect's included. The smooth cutoff is centred at 570 eV, or 510 eV in HSE06. The cell's size and c/a are free, and it keeps its hexagonal or cubic shape. The cations are in one fixed quasi-random arrangement. Coordinations are Hoppe's effective ones, with their weighted bond lengths. The layered structure is the wurtzite's own cell, relaxed with each column's mean buckling held at zero, so it needn't be a minimum. Rock salt and zinc blende have a quasi-random arrangement of their own. Two cells' levels are lined up by the mean electrostatic potential at their N atoms. There is no vibrational, surface or interface energy.", "known_errors": ["The checks against measurements give mean differences, for r²SCAN+rVV10 unless another method is named. Our marks were set beforehand. A value's is in brackets, and changes between compositions or stresses have to be within 50% of their size, with 80% going the right way.", "The lattice constant a, against AlScN and GaScN films: 0.8% off on 13 values (mark 1%); the changes are 31% off; 9 of 9 go the right way. This met our marks.", "The ratio c/a, against AlScN, AlBN, GaScN and ZnMgO films: 0.9% off on 20 values (mark 1.5%); the changes are 33% off; 12 of 12 go the right way. This met our marks.", "The HSE06 gap, against AlScN, AlBN, AlYN and ZnMgO films: 12% off on 13 values (mark 10%); the changes are 39% off; 7 of 8 go the right way. This missed our marks.", "The dopant's share past which rock salt is lower than wurtzite, against where it first appears in films: 33% off on 4 values (mark 25%). This missed our marks. It's 49% against 35 to 40% in AlScN, 37% against 58% in ZnMgO, and 19% against 30% in AlCrN.", "Other dopants weren't checked, nor the effects of vacancies or strain.", "VASP's r²SCAN+rVV10 differs by 1% on 7 energies (of 339 meV per formula unit on average).", "In undoped crystals, on 33 energies (of 350 meV per formula unit on average), the differences from the RPA are 3% for r²SCAN+rVV10, 5% for r²SCAN, 9% for PBEsol, 6% for LDA and 4% for HSE06.", "A doped cell's stress-free phases are searched twice, the second time harder. So a lower form may remain.", "Another quasi-random arrangement of the dopants changed 36 energies between phases by 5% on average, and 27 meV per formula unit at most."], "energy_over_the_wurtzite_phase_meV_per_formula_unit": {"layered hexagonal (held flat)": {"r²SCAN+rVV10": 469.0, "r²SCAN": 475.4, "PBEsol": 446.3, "LDA": 463.2, "HSE06": 470.7, "methods_agree_on_the_sign": "yes"}, "rock salt": {"r²SCAN+rVV10": 835.0, "r²SCAN": 890.0, "PBEsol": 800.7, "LDA": 817.6, "HSE06": 898.9, "methods_agree_on_the_sign": "yes"}, "zinc blende": {"r²SCAN+rVV10": 22.1, "r²SCAN": 22.4, "PBEsol": 19.7, "LDA": 19.2, "HSE06": 27.5, "methods_agree_on_the_sign": "yes"}}, "lowest_of_these": {"r²SCAN+rVV10": "wurtzite", "r²SCAN": "wurtzite", "PBEsol": "wurtzite", "LDA": "wurtzite", "HSE06": "wurtzite"}, "changes": {"from": "GaN, stress-free", "the layered hexagonal (held flat) phase's energy over the wurtzite phase's, in meV per formula unit": {"r²SCAN+rVV10": -21.2, "r²SCAN": -20.0, "PBEsol": -21.8, "LDA": -23.8, "HSE06": -19.0, "methods_agree_on_the_sign": "yes"}, "the rock salt phase's energy over the wurtzite phase's, in meV per formula unit": {"r²SCAN+rVV10": -56.3, "r²SCAN": -57.1, "PBEsol": -59.8, "LDA": -63.0, "HSE06": -56.2, "methods_agree_on_the_sign": "yes"}, "the zinc blende phase's energy over the wurtzite phase's, in meV per formula unit": {"r²SCAN+rVV10": 8.4, "r²SCAN": 8.4, "PBEsol": 8.1, "LDA": 8.4, "HSE06": 8.6, "methods_agree_on_the_sign": "yes"}, "the wurtzite phase's gap, in eV": {"r²SCAN+rVV10": -0.09, "r²SCAN": -0.08, "PBEsol": -0.09, "LDA": -0.1, "HSE06": -0.08, "methods_agree_on_the_sign": "yes"}, "the wurtzite phase's last filled and first empty levels, in eV": {"HSE06": [0.03, -0.06]}}, "phases": {"wurtzite": {"search": "PET-MAD relaxed 51 starts, of which 51 kept this phase, and r²SCAN+rVV10 refined 2.", "r²SCAN+rVV10": {"a_A": 3.181, "c_A": 5.177, "c_over_a": 1.628, "mean_u": 0.377, "least_and_most_buckling_of_a_column_A": [0.58, 0.68], "volume_per_cation_site_A3": 22.69, "by_element": {"Ga": {"coordination": 4.0, "bond_A": 1.944, "bader_charge_e": 1.67}, "Mg": {"coordination": 4.0, "bond_A": 2.036, "bader_charge_e": 1.7}, "Ge": {"coordination": 4.0, "bond_A": 1.878, "bader_charge_e": 2.07}, "N": {"coordination": 4.0, "bond_A": 1.943, "bader_charge_e": -1.69}}}, "r²SCAN": {"a_A": 3.188, "c_A": 5.188}, "PBEsol": {"a_A": 3.187, "c_A": 5.189}, "LDA": {"a_A": 3.157, "c_A": 5.144}, "gap_eV": {"r²SCAN+rVV10": 2.28, "r²SCAN": 2.28, "PBEsol": 1.8, "LDA": 2.03, "HSE06": 3.18}}, "layered hexagonal (held flat)": {"r²SCAN+rVV10": {"a_A": 3.31, "c_A": 4.675, "c_over_a": 1.412, "mean_u": 0.5, "least_and_most_buckling_of_a_column_A": [0.0, 0.0], "volume_per_cation_site_A3": 22.17, "by_element": {"Ga": {"coordination": 3.5, "bond_A": 1.94, "bader_charge_e": 1.71}, "Mg": {"coordination": 4.1, "bond_A": 2.061, "bader_charge_e": 1.71}, "Ge": {"coordination": 4.1, "bond_A": 1.914, "bader_charge_e": 2.11}, "N": {"coordination": 3.6, "bond_A": 1.942, "bader_charge_e": -1.72}}}, "r²SCAN": {"a_A": 3.31, "c_A": 4.717}, "PBEsol": {"a_A": 3.316, "c_A": 4.693}, "LDA": {"a_A": 3.287, "c_A": 4.644}, "gap_eV": {"r²SCAN+rVV10": 1.81, "r²SCAN": 1.77, "PBEsol": 1.31, "LDA": 1.58, "HSE06": 2.65}, "last_filled_and_first_empty_levels'_shifts_from_the_wurtzite_phase_eV": {"HSE06": [0.49, -0.04]}}, "rock salt": {"search": "PET-MAD relaxed 51 starts, of which 51 kept this phase, and r²SCAN+rVV10 refined 2.", "r²SCAN+rVV10": {"a_A": 4.212, "volume_per_cation_site_A3": 18.69, "by_element": {"Ga": {"coordination": 6.0, "bond_A": 2.104, "bader_charge_e": 1.76}, "Ge": {"coordination": 6.0, "bond_A": 2.034, "bader_charge_e": 2.13}, "Mg": {"coordination": 6.0, "bond_A": 2.18, "bader_charge_e": 1.72}, "N": {"coordination": 5.9, "bond_A": 2.103, "bader_charge_e": -1.77}}}, "r²SCAN": {"a_A": 4.221}, "PBEsol": {"a_A": 4.223}, "LDA": {"a_A": 4.186}, "gap_eV": {"r²SCAN+rVV10": 1.05, "r²SCAN": 1.03, "PBEsol": 0.44, "LDA": 0.49, "HSE06": 1.81}, "last_filled_and_first_empty_levels'_shifts_from_the_wurtzite_phase_eV": {"HSE06": [0.1, -1.26]}}, "zinc blende": {"search": "PET-MAD relaxed 51 starts, of which 51 kept this phase, and r²SCAN+rVV10 refined 2.", "r²SCAN+rVV10": {"a_A": 4.495, "volume_per_cation_site_A3": 22.7, "by_element": {"Ga": {"coordination": 4.0, "bond_A": 1.944, "bader_charge_e": 1.65}, "Ge": {"coordination": 4.0, "bond_A": 1.878, "bader_charge_e": 2.06}, "Mg": {"coordination": 4.0, "bond_A": 2.029, "bader_charge_e": 1.69}, "N": {"coordination": 4.0, "bond_A": 1.943, "bader_charge_e": -1.67}}}, "r²SCAN": {"a_A": 4.504}, "PBEsol": {"a_A": 4.504}, "LDA": {"a_A": 4.463}, "gap_eV": {"r²SCAN+rVV10": 1.86, "r²SCAN": 1.85, "PBEsol": 1.38, "LDA": 1.61, "HSE06": 2.76}, "last_filled_and_first_empty_levels'_shifts_from_the_wurtzite_phase_eV": {"HSE06": [0.21, -0.2]}}}, "r²SCAN+rVV10_structure_of_the_wurtzite_phase": {"cell_A": [[9.543, 0.0, 0.0], [0.0, 11.019, 0.0], [0.0, 0.0, 10.355]], "fractional_positions": {"Ga": "0.0001 0.0003 0.9999; 0.1672 0.2500 0.9990; 0.9998 0.1667 0.2499; 0.1666 0.4158 0.2487; 0.0018 0.9995 0.4999; 0.1689 0.2487 0.5006; 0.0002 0.1670 0.7496; 0.1661 0.4161 0.7488; 0.0004 0.4995 0.9990; 0.1667 0.7500 0.9991; 0.0014 0.6654 0.2512; 0.1659 0.9168 0.2515; 0.9980 0.5003 0.5025; 0.1634 0.7515 0.5013; 0.9996 0.6664 0.7499; 0.1673 0.9178 0.7510; 0.3334 0.0000 0.9995; 0.5004 0.2513 0.9999; 0.3335 0.1674 0.2507; 0.4978 0.4164 0.2495; 0.4976 0.2473 0.5022; 0.3350 0.1641 0.7502; 0.3348 0.4991 0.9997; 0.5007 0.7492 0.9971; 0.3318 0.6654 0.2495; 0.5014 0.9181 0.2518; 0.5011 0.7519 0.5005; 0.3324 0.6680 0.7482; 0.4986 0.9175 0.7503; 0.6668 0.0003 0.9995; 0.8329 0.2495 0.9989; 0.6666 0.1669 0.2506; 0.8353 0.4157 0.2505; 0.6654 0.9993 0.5007; 0.8331 0.2484 0.5012; 0.6648 0.1658 0.7489; 0.8322 0.4171 0.7497; 0.6657 0.4997 0.9981; 0.8330 0.7502 0.9979; 0.8326 0.9192 0.2518; 0.6692 0.4998 0.5022; 0.8352 0.7525 0.5002; 0.6683 0.6664 0.7488; 0.8341 0.9176 0.7498", "Mg": "0.3332 0.0003 0.4996; 0.5009 0.4160 0.7488", "Ge": "0.3316 0.5010 0.5010; 0.6670 0.6668 0.2505", "N": "0.9989 0.9996 0.1880; 0.1658 0.2504 0.1875; 0.0006 0.1678 0.4382; 0.1701 0.4209 0.4395; 0.0001 0.0006 0.6887; 0.1671 0.2500 0.6886; 0.0000 0.1668 0.9383; 0.1674 0.4173 0.9373; 0.0002 0.4999 0.1883; 0.1669 0.7491 0.1881; 0.9984 0.6649 0.4385; 0.1598 0.9118 0.4357; 0.9999 0.4996 0.6894; 0.1651 0.7506 0.6891; 0.9994 0.6665 0.9392; 0.1657 0.9161 0.9404; 0.3340 0.9989 0.1887; 0.5015 0.2512 0.1895; 0.3326 0.1745 0.4345; 0.4949 0.4218 0.4408; 0.3325 0.9981 0.6964; 0.4998 0.2428 0.6863; 0.3337 0.1671 0.9404; 0.5004 0.4175 0.9461; 0.3323 0.5003 0.1893; 0.5051 0.7458 0.1898; 0.3331 0.6622 0.4396; 0.5069 0.9118 0.4355; 0.3259 0.5041 0.6792; 0.5009 0.7492 0.6878; 0.3334 0.6662 0.9375; 0.5008 0.9153 0.9405; 0.6672 0.0004 0.1876; 0.8327 0.2508 0.1878; 0.6664 0.1672 0.4381; 0.8337 0.4153 0.4377; 0.6675 0.9983 0.6891; 0.8332 0.2500 0.6890; 0.6666 0.1663 0.9383; 0.8331 0.4169 0.9394; 0.6673 0.5057 0.1922; 0.8282 0.7475 0.1905; 0.6681 0.6661 0.4319; 0.8333 0.9178 0.4386; 0.6741 0.5045 0.6851; 0.8343 0.7513 0.6875; 0.6675 0.6666 0.9383; 0.8336 0.9162 0.9390"}}, "run_times": ["one phase's search with PET-MAD, and its r²SCAN+rVV10 relaxations in our DFT code, 6 runs (96 atoms): 84 to 192 s each on 8 vCPUs (AMD EPYC 9755, Intel Xeon).", "one route's r²SCAN+rVV10 relaxations and elastic bands in our DFT code, with starts and steps from PET-MAD (96 atoms): 843 s on 8 vCPUs (AMD EPYC 9755).", "r²SCAN+rVV10 single points in our DFT code, with a search for lower electronic states and Bader charges (96 atoms): 818 s on 8 vCPUs (AMD EPYC 9755).", "the phases, bands and saddle relaxed again in r²SCAN, in our DFT code, with steps from PET-MAD (96 atoms): 757 s on 8 vCPUs (AMD EPYC 9755).", "r²SCAN single points in our DFT code, with a search for lower electronic states (96 atoms): 141 s on 8 vCPUs (AMD EPYC 9755).", "the phases, bands and saddle relaxed again in PBEsol, in our DFT code, with steps from PET-MAD (96 atoms): 425 s on 8 vCPUs (AMD EPYC 9755).", "PBEsol single points in our DFT code, with a search for lower electronic states (96 atoms): 254 s on 8 vCPUs (AMD EPYC 9755).", "the phases, bands and saddle relaxed again in LDA, in our DFT code, with steps from PET-MAD (96 atoms): 404 s on 8 vCPUs (AMD EPYC 9755).", "LDA single points in our DFT code, with a search for lower electronic states (96 atoms): 200 s on 8 vCPUs (AMD EPYC 9755).", "HSE06 single points in our DFT code, with a search for lower electronic states (96 atoms): 56 s on one H100."]}